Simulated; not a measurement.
{"formula": "CoNSe", "space_group": "C2/m", "property": "a calculation that gave no result", "of": {"calculation": "the electrons' response", "settings": {"functional": "hse06"}}, "method": {"name": "the electrons' response in HSE06, for the crystal as relaxed in r²SCAN+rVV10", "program": "dft"}, "notes": ["The remaining notes are on the crystal's structure and ground state.", "r²SCAN+rVV10 can give a metal moments that are too large, or that the real one lacks, and can choose the wrong order.", "r²SCAN puts the magnetic metals Cr, Fe and Co too low in energy beside many of their compounds, so this crystal's energy above the hull may be too high."], "caution": "The crystal's structure or ground state is in some doubt; see the notes after the results.", "structure": {"cell": {"a": 5.39, "b": 5.195, "c": 8.687, "beta": 104.33}, "sites": [["Co", "4g", 0, 0.257, 0], ["N", "4i", 0.0994, 0, 0.5353], ["Se", "4i", 0.3053, 0, 0.1705]], "relaxed_in": "r²SCAN+rVV10", "starting_structure": "a calculated one from the Alexandria database"}, "ground_state": {"method": "r²SCAN+rVV10", "program": "dft", "energy_above_hull_meV_per_atom": 97, "magnetic_order": "antiferromagnetic"}, "notes_on_the_results": {"notes": ["The electrons, or their response, did not reach self-consistency.", "The remaining notes are on the crystal's structure and ground state.", "A non-collinear magnetic order, of which none was calculated, is likely to be lower.", "In its magnetic order, a distortion shifts atoms by up to 0.01 Å, which is averaged out in the structure that is given."]}, "run_times": {"this_calculation": ["HSE06 single point (24 atoms, 20 k-points, spin-polarised): 2.5 min on 16 vCPUs (Intel Xeon).", "HSE06 DFPT permittivity and Born charges with their ground state, stopped by an error, 2 runs (24 atoms, 20 k-points, spin-polarised): 67 min to 2.0 h each on 32 vCPUs (Intel Xeon).", "Together these used 99 vCPU-hours."]}}